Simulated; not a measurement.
{"formula": "Li4MgPoO6", "space_group": "C2", "property": "relaxed structure and formation energy", "method": {"name": "r²SCAN", "program": "our DFT code", "known_error": "On oxides and halides in our tests, it missed measured formation enthalpies by 0.07 eV per atom and volumes by 1% on average."}, "notes": ["A learned potential took the relaxation's first steps, and DFT finished it. No distortion of lower symmetry was looked for, except any that an order of spins or orbitals brings, so the crystal may be unstable against one.", "The values with spin–orbit coupling rest on a further run, with no atom moved. All the others leave it out. In our tests on six compounds, our DFT code and VASP differed by 0.01 eV per atom on average in the coupling's effect on the formation energy.", "The hull is built from a list of measured and predicted phases of these elements, in the same method. Most of those were relaxed by a learned potential and then loosely by DFT, which in a few left the potential's cell as it was.", "Without spin–orbit coupling, which lowers free atoms of Tl, Pb, Bi and Po, the cohesive energy is too high.", "The density takes Po's mass number as 209.", "A label such as Li1 counts that element's sites, in the structure's order.", "Our list of phases has no other structure of this formula, so none was compared.", "Nearly all the compounds of Po from which the hull is built are copies of like elements' compounds, so a missing competing phase is likelier than usual.", "Polonium has no stable isotope, so this crystal is radioactive."], "caution": "Some of these results are doubtful; see the notes after them.", "values": {"formation_energy_eV_per_atom": -1.904, "energy_above_hull_meV_per_atom": 0, "cohesive_energy_eV_per_atom": 4.17, "band_gap_eV": 2.41, "gap_is_direct": false, "least_direct_gap_eV": 2.61, "density_g_per_cm3": 5.08, "volume_Å3_per_atom": 9.73, "magnetic_order": "none", "formation_energy_with_spin_orbit_eV_per_atom": -1.845, "band_gap_with_spin_orbit_eV": 2.44, "least_direct_gap_with_spin_orbit_eV": 2.65, "dimensions_of_bonding": 3, "is_polar": true, "nearest_neighbours_Å": {"Po–O": 2.03, "Mg–O": 2.08, "Li–O": 2.11}, "neighbours": {"Li1, Li2, Li3 and Li4": "6 O at 2.11 to 2.25 Å [LiO₆ octahedron, angles 84 to 96°]", "Mg": "6 O (2 at 2.08, 2 at 2.09 and 2 at 2.10 Å) [MgO₆ octahedron, angles 84 to 93°]", "Po": "6 O (2 at 2.03, 2 at 2.04 and 2 at 2.05 Å) [PoO₆ octahedron]", "O1, O2 and O3": "1 Po at 2.03 to 2.05 Å, 1 Mg at 2.08 to 2.10 Å and 4 Li at 2.11 to 2.25 Å"}, "shortest_distances_of_other_pairs_Å": {"Li–Li": 2.89, "Li–Mg": 2.99, "Li–Po": 3.01, "Mg–Po": 3.03}, "lowest_mixture_of_other_formulas": [{"formula": "Li4PoO5", "space_group": "P-1", "share_of_atoms": 0.833, "formation_energy_eV_per_atom": -1.666, "structure_is_by_analogy": true}, {"formula": "MgO", "space_group": "Fm-3m", "share_of_atoms": 0.167, "formation_energy_eV_per_atom": -2.973, "structure_is_from": "the Materials Project"}], "energy_above_that_mixture_meV_per_atom": -21}, "structure": {"cell": {"a": 5.256, "b": 9.069, "c": 5.208, "beta": 109.88}, "sites": [["Li", "2a", 0, 0, 0], ["Li", "2a", 0, 0.3182, 0], ["Li", "2a", 0, 0.6657, 0], ["Li", "2b", 0, 0.1598, 0.5], ["Mg", "2b", 0, 0.8279, 0.5], ["Po", "2b", 0, 0.4937, 0.5], ["O", "4c", 0.2303, 0.6574, 0.7394], ["O", "4c", 0.2418, 0.4891, 0.2675], ["O", "4c", 0.2519, 0.8366, 0.262]], "relaxed_in": "r²SCAN", "before_relaxation": {"source": "a guess, made by putting other elements into another crystal's structure, with its cell estimated from like compounds, by learned potentials and a fit to DFT's volumes", "space_group": "C2", "cell": {"a": 5.264, "b": 9.079, "c": 5.194, "beta": 110}, "sites": [["Li", "2a", 0, 0, 0], ["Li", "2a", 0, 0.3164, 0], ["Li", "2a", 0, 0.67, 0], ["Li", "2b", 0, 0.1582, 0.5], ["Mg", "2b", 0, 0.8268, 0.5], ["Po", "2b", 0, 0.4927, 0.5], ["O", "4c", 0.2313, 0.6577, 0.7411], ["O", "4c", 0.2436, 0.4869, 0.2663], ["O", "4c", 0.2491, 0.8346, 0.2609]]}}, "notes_on_the_results": {"notes": ["Through their 6 O, Li1 to Li3 each share edges with 8 Li, 2 Mg and 2 Po, and corners with 2 Li (Li–O–Li 174 to 176°), 2 Mg and 2 Po. Through its 6 O, Li4 shares edges with 6 Li, 3 Mg and 3 Po, and corners with 6 Li (Li–O–Li 174 to 176°). Through its 6 O, Mg shares edges with 9 Li and 3 Po, and corners with 6 Li. Through its 6 O, Po shares edges with 9 Li and 3 Mg, and corners with 6 Li.", "The formation energy is relative to bcc Li, hcp Mg, simple cubic Po and O₂ molecules.", "The relaxed crystal is itself among the listed phases, one built by analogy with a form of Li₄MgTeO₆.", "No moments survive from a start with parallel spins.", "The band gap is indirect, from the zone-boundary point k = (0, 1, 0) to Γ. The least direct gap lies at Γ. Here k is in the reciprocal axes of the conventional cell.", "Spin–orbit coupling narrows the gap in r²SCAN little, if at all. In our tests on such compounds of Pb, Bi or Po, that gap was typically 20 to 30% narrower than HSE06's, which may itself be too wide."]}, "run_times": {"relaxation_and_ground_state": ["The learned potential PET-MAD, first guess at the structure, which DFT may not use (12 atoms): 11 s on 4 vCPUs (AMD EPYC).", "Our DFT code, r²SCAN single point, 3 runs (12 atoms): from 9 s (60 k-points) to 31 s (100 k-points, spin-polarised) on 4 vCPUs (Intel Xeon), summing to 65 s.", "Our DFT code, r²SCAN relaxation (12 atoms, 100 k-points, 10 steps): 47 s on 16 vCPUs (Intel Xeon).", "Our DFT code, r²SCAN single point with band energies (12 atoms, 100 k-points, bands at 150 k-points): 10 s on 16 vCPUs (Intel Xeon).", "Our DFT code, r²SCAN single point with band energies (12 atoms, 100 k-points, bands at 10 k-points): 13 s on 4 vCPUs (Intel Xeon).", "Our DFT code, r²SCAN+SOC single point with band energies (12 atoms, 60 k-points, bands at 12 k-points): 21 s on 16 vCPUs (Intel Xeon).", "Together these used 27 vCPU-minutes."]}}